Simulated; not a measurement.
{"material": "amorphous Hf₅₀Zr₂₇Si₂₃ oxide", "family": "amorphous high-κ oxides", "design": {"base": "Hf", "second": "Zr", "second_percent": 27, "third": "Si", "third_percent": 23, "fourth": null, "fourth_percent": 0, "nitrogen": 0}, "nominal_atomic_percent": {"Hf": 16.67, "O": 66.67, "Si": 7.67, "Zr": 9.0}, "method": "One cell of this glass, which learned potentials quenched from the melt and DFT then relaxed. One cell's values scatter about the glass's. Springs kept the hot anions from pairing. So fast a quench leaves more disorder than a real glass has, and the composition may really crystallise or unmix. VASP then calculated the cells in r²SCAN+rVV10 at one k-point, without spin. A cell counts as relaxed if no force is over 0.15 eV/Å. A learned potential proposes how the ions follow a strain or a field, and directions in which it slides are pinned. That can leave one cell's modulus a fifth too high. The moduli are Voigt's averages, an upper bound. Neighbours are counted within 1.32 times the cation's usual distance to its three nearest anions, and their means are over the cations. The mean bond length averages each kind of bond's median. The formation energy is from the elements' crystals and molecules, whose runs had their own cutoff and k-meshes, with no correction. The electrons' responses are plain r²SCAN's. The spectrum is of independent electrons on a finer mesh, with the empty bands raised by HSE06's shift. Tauc's line is fitted where α is 30,000 to 200,000 per cm, and no gap is given where it ends well below the cells' lowest transitions. The index is at 633 nm, from ε∞ in a finite field, with that spectrum's dispersion.", "check_against_measurements": {"summary": "Against measurements on dense films and bulk glasses of oxides and oxynitrides, this method's mean error, and its root-mean-square error in a change, were: density 1% low and 5% (45 cases); Young's modulus 18% low and 21% (29 cases); index 1% high and 3% (34 cases); dielectric constant κ 3% low and 37% (76 cases); Tauc gap 13% low and 23% (31 cases, and 1 with no value). Over amorphous materials of all sorts, they were 1% high and 2% for 50 bond lengths, and 1% high and 13% for 53 coordination numbers. No formation energy or thermal conductivity was compared.", "properties": {"density": {"bar": "met", "least_change_taken_as_resolved": "12%"}, "Young's modulus": {"bar": "missed, with an error in a change of 21% (23% among films), against a bar of 11% and 64% for predicting no change", "least_change_taken_as_resolved": "26%"}, "refractive index": {"bar": "missed, with an error in a change of 4.1% among films, against a bar of 3.5% and 19% for predicting no change", "least_change_taken_as_resolved": "7%"}, "dielectric constant κ": {"bar": "missed, with an error in a change of 37% (45% among films), against a bar of 15% and 90% for predicting no change", "least_change_taken_as_resolved": "57%"}, "Tauc gap": {"bar": "missed, with an error in a change of 23%, against a bar of 9% and 39% for predicting no change", "least_change_taken_as_resolved": "26%"}, "mean bond length": {"bar": "missed, with an error in a change of 2.7% among films, against a bar of 2% and 22% for predicting no change", "least_change_taken_as_resolved": "4%"}, "mean coordination number": {"bar": "missed, with an error in a change of 13% (15% among films), against a bar of 10% and 69% for predicting no change", "least_change_taken_as_resolved": "17%"}}}, "atoms_in_the_cell": {"Hf": 17, "O": 68, "Si": 8, "Zr": 9}, "density_g_per_cm3": 6.616, "youngs_modulus_gpa": 111.027, "mean_coordination": 5.824, "mean_bond_length_angstrom": 2.032, "formation_energy_ev_per_atom": -3.494, "static_dielectric_constant": 15.91, "refractive_index": 1.975, "tauc_gap_ev": 5.435, "bulk_modulus_gpa": 111.855, "shear_modulus_gpa": 41.597, "electronic_dielectric_constant": 3.794, "hse06_gap_between_levels_at_gamma_ev": 4.935, "failures": [], "structure_from_the_learned_potential": {"cubic_cell_side_angstrom": 10.921, "positions_angstrom": {"Hf": [[9.598, 1.751, 8.654], [9.921, 10.608, 6.083], [3.289, 5.318, 9.671], [3.218, 8.079, 1.433], [10.359, 7.419, 6.952], [1.183, 8.549, 9.736], [9.953, 1.953, 0.787], [5.958, 4.608, 5.389], [3.668, 5.536, 3.271], [9.719, 3.592, 6.109], [10.18, 7.722, 1.271], [6.66, 7.659, 1.883], [2.926, 6.663, 6.452], [2.856, 10.085, 4.081], [4.668, 8.655, 9.372], [4.505, 1.141, 6.478], [2.403, 9.848, 7.182]], "O": [[3.847, 3.734, 10.685], [4.612, 0.127, 4.601], [10.415, 9.213, 10.589], [10.508, 7.273, 4.954], [3.527, 5.271, 7.77], [8.243, 8.312, 0.674], [4.779, 7.196, 2.616], [3.071, 1.739, 8.683], [3.002, 9.086, 10.59], [1.6, 0.417, 2.792], [0.119, 6.188, 2.711], [10.014, 0.725, 2.313], [10.853, 4.637, 4.928], [8.878, 0.721, 10.424], [2.238, 8.514, 3.036], [1.085, 6.317, 6.812], [9.289, 3.297, 10.274], [4.327, 1.94, 2.547], [8.765, 10.721, 7.961], [6.373, 8.944, 5.207], [6.434, 0.4, 6.347], [8.629, 8.553, 6.1], [2.918, 8.674, 5.628], [2.592, 0.46, 5.953], [5.831, 7.814, 7.815], [6.889, 2.038, 3.454], [7.128, 6.446, 5.765], [6.539, 3.394, 9.762], [3.922, 10.08, 2.187], [10.538, 3.587, 8.017], [0.383, 1.604, 9.886], [4.509, 6.795, 10.095], [10.369, 1.497, 6.775], [6.539, 10.07, 2.347], [10.033, 5.669, 0.471], [5.013, 2.898, 5.703], [8.068, 5.537, 9.607], [4.451, 5.882, 5.177], [9.506, 2.284, 4.518], [8.087, 2.725, 7.572], [6.513, 9.792, 9.328], [5.511, 2.025, 8.157], [1.32, 5.008, 10.101], [5.355, 8.797, 0.558], [0.397, 10.392, 4.63], [0.305, 9.288, 7.158], [9.238, 5.664, 7.266], [0.682, 3.005, 1.24], [10.911, 7.073, 8.979], [4.348, 10.205, 7.78], [5.366, 0.522, 0.267], [2.43, 3.969, 2.735], [6.346, 4.598, 7.437], [5.348, 4.259, 3.346], [2.768, 8.016, 8.248], [8.428, 8.144, 8.517], [7.01, 5.848, 1.358], [7.886, 4.095, 4.686], [1.619, 10.521, 9.029], [7.875, 7.657, 3.471], [2.085, 6.109, 4.46], [2.918, 5.995, 1.385], [2.707, 1.248, 0.142], [10.602, 9.182, 2.455], [1.186, 7.515, 0.567], [8.756, 3.238, 2.051], [6.202, 3.069, 1.137], [8.534, 10.731, 4.705]], "Si": [[5.647, 2.83, 2.602], [0.073, 10.611, 3.05], [0.433, 6.071, 4.335], [1.914, 1.095, 9.627], [8.353, 2.911, 3.627], [5.277, 10.271, 1.333], [7.57, 7.829, 5.033], [6.66, 3.177, 8.17]], "Zr": [[7.686, 4.328, 0.362], [10.213, 5.163, 9.29], [2.425, 2.088, 1.968], [1.055, 5.071, 1.23], [4.723, 2.094, 10.12], [6.643, 10.816, 4.277], [7.379, 6.452, 7.967], [8.499, 9.633, 9.99], [6.908, 9.628, 7.329]]}}, "structure_relaxed_by_dft": {"cubic_cell_side_angstrom": 10.906, "positions_angstrom": {"Hf": [[9.594, 1.748, 8.641], [9.899, 10.583, 6.082], [3.28, 5.332, 9.68], [3.202, 8.066, 1.426], [10.335, 7.409, 6.953], [1.182, 8.544, 9.718], [9.938, 1.945, 0.782], [5.957, 4.61, 5.371], [3.665, 5.535, 3.267], [9.723, 3.582, 6.111], [10.154, 7.7, 1.247], [6.644, 7.654, 1.873], [2.92, 6.65, 6.443], [2.843, 10.053, 4.08], [4.666, 8.656, 9.36], [4.478, 1.149, 6.485], [2.39, 9.833, 7.171]], "O": [[3.847, 3.745, 10.666], [4.595, 0.112, 4.617], [10.395, 9.197, 10.572], [10.505, 7.283, 4.956], [3.532, 5.273, 7.78], [8.219, 8.295, 0.657], [4.767, 7.19, 2.607], [3.082, 1.746, 8.657], [2.999, 9.086, 10.573], [1.584, 0.395, 2.79], [0.118, 6.181, 2.7], [9.988, 0.718, 2.309], [10.835, 4.639, 4.914], [8.875, 0.717, 10.392], [2.22, 8.481, 3.038], [1.079, 6.303, 6.824], [9.282, 3.287, 10.25], [4.327, 1.921, 2.555], [8.738, 10.702, 7.939], [6.372, 8.941, 5.201], [6.418, 0.42, 6.337], [8.631, 8.555, 6.084], [2.914, 8.648, 5.63], [2.562, 0.459, 5.948], [5.812, 7.8, 7.802], [6.884, 2.042, 3.443], [7.128, 6.445, 5.757], [6.548, 3.383, 9.736], [3.898, 10.066, 2.187], [10.548, 3.57, 8.009], [0.392, 1.604, 9.883], [4.527, 6.794, 10.09], [10.374, 1.483, 6.773], [6.518, 10.054, 2.356], [10.005, 5.655, 0.471], [5.017, 2.892, 5.693], [8.048, 5.532, 9.595], [4.447, 5.877, 5.172], [9.501, 2.28, 4.516], [8.092, 2.73, 7.542], [6.499, 9.77, 9.313], [5.515, 2.006, 8.144], [1.308, 4.988, 10.092], [5.341, 8.788, 0.559], [0.387, 10.354, 4.63], [0.302, 9.275, 7.174], [9.226, 5.644, 7.262], [0.683, 2.988, 1.25], [10.887, 7.066, 8.975], [4.342, 10.193, 7.766], [5.363, 0.521, 0.264], [2.442, 3.969, 2.723], [6.331, 4.588, 7.416], [5.342, 4.259, 3.333], [2.76, 8.002, 8.245], [8.42, 8.123, 8.488], [7.005, 5.834, 1.373], [7.878, 4.098, 4.674], [1.626, 10.514, 9.024], [7.868, 7.646, 3.454], [2.085, 6.102, 4.46], [2.923, 5.977, 1.363], [2.719, 1.258, 0.148], [10.562, 9.153, 2.451], [1.19, 7.499, 0.561], [8.747, 3.238, 2.043], [6.181, 3.061, 1.116], [8.517, 10.723, 4.698]], "Si": [[5.638, 2.828, 2.59], [0.054, 10.579, 3.051], [0.433, 6.074, 4.326], [1.93, 1.106, 9.615], [8.352, 2.914, 3.62], [5.258, 10.261, 1.338], [7.572, 7.826, 5.018], [6.657, 3.167, 8.14]], "Zr": [[7.68, 4.329, 0.357], [10.207, 5.15, 9.274], [2.417, 2.074, 1.983], [1.055, 5.054, 1.236], [4.754, 2.111, 10.114], [6.625, 10.83, 4.272], [7.352, 6.436, 7.957], [8.485, 9.616, 9.962], [6.884, 9.628, 7.303]]}}, "run_times": ["melt and quench on the learned potential PET-MAD-S 1.6 (with VASP's single points, to correct its pressure), 6 runs (99 to 102 atoms): 3,841 to 9,156 s each on 4 vCPUs (AMD EPYC, Intel Xeon).", "r²SCAN+rVV10 relaxation in VASP, 6 runs (99 to 102 atoms): 316 to 566 s each on 16 vCPUs (AMD EPYC, Intel Xeon).", "r²SCAN response to a field in VASP, 4 runs (99 to 102 atoms): 726 to 2,453 s each on 16 vCPUs (AMD EPYC).", "r²SCAN+rVV10 force constants in VASP, 4 runs (99 to 102 atoms): 542 to 671 s each on 16 vCPUs (AMD EPYC, Intel Xeon).", "r²SCAN+rVV10 elastic constants in VASP, 6 runs (99 to 102 atoms): 712 to 1,953 s each on 16 vCPUs (AMD EPYC, Intel Xeon).", "HSE06 levels in VASP, 4 runs (99 to 102 atoms): 176 to 293 s each on 16 vCPUs (AMD EPYC, Intel Xeon).", "r²SCAN optical spectrum in VASP, 4 runs (99 to 102 atoms): 448 to 1,290 s each on 16 vCPUs (AMD EPYC)."]}